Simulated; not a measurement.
{"reaction": "Ru(dmamp)2 → Ru(dmamp) + dmamp", "what": "Loss of dmamp from bis(1-dimethylamino-2-methyl-2-propoxo)ruthenium as a radical, in the gas", "ligands": {"dmamp": "1-dimethylamino-2-methyl-2-propoxo"}, "about": "Each species is calculated as one uncharged molecule in vacuum, in its lowest form found, whatever its form in a real solid, liquid or vapour. Molecules are chosen to fill series, and some have never been made.", "series": ["Loss of dmamp from M(dmamp)2 as a radical, in the gas", "Loss of X from RuX2 as a radical, in the gas"], "method": {"program": "The DFT code, in Gaussian basis sets, with all electrons and scalar relativity (X2C).", "structures": "Shapes, conformers and spins were searched with the learned potential OrbMol-v2. The lowest few of each spin were then relaxed in PBE0-D3(BJ), which also gave the harmonic vibrations. That used x2c-TZVPPall on C and H, and the energies' basis on other atoms.", "energies": "Single points on those structures, each with a search for lower electronic states, in x2c-TZVPPall (quadruple zeta from K on) with added diffuse functions, and with no counterpoise correction. Open shells are unrestricted, and so is a singlet where that lowers it. Each species has the spin that is lowest in ωB97M-V, which is the main method. ωB97M(2) is a double hybrid. Its second-order term can fail badly for a partly filled d shell, above all in the first row.", "thermal_terms": "An ideal gas at 1 bar, of rigid rotors with PBE0-D3(BJ)'s unscaled harmonic vibrations. The entropy of modes under about 100 cm⁻¹ is damped by Grimme's formula. Only one conformer counts, so entropies and free energies of floppy molecules are rough. All the methods share these terms, and the spin–orbit shift.", "charges_and_bond_orders": "Intrinsic charges and spin populations come from the DFT code's own form of intrinsic atomic orbitals, and bond orders are Wiberg–Mayer indices in similar orbitals.", "spin_orbit_coupling": "Its shift is that of self-consistent two-component PBE0, in a triple-zeta basis with spin–orbit core potentials on heavy atoms. A light degenerate radical has its first-order lowering instead, and a free F, Cl or Br atom has its hydride's shift plus that lowering (an atom's from the DFT code's built-in PBE atom)."}, "check_against_measurements": "This reaction counts as unchecked, as the check had too few cases like it. On 30 measured transition metals' bond enthalpies (nearly all to F, Cl or methyl, and none of them to Zr or Hf), ωB97M-V is off by a mean of 18 kJ/mol (4.8%), and passes the marks that were set beforehand.", "check_of_the_search": "Of 139 random reactions that were searched again, with 2.5 times the effort and other random starts, 0 of 263 species and 2 of 32 saddles came out over 4 kJ/mol lower. The largest fall in a barrier was 41 kJ/mol (13%). The reaction enthalpies moved by a mean of 0.1 kJ/mol (0.04%). That leaves out 1 whose repeat hadn't ended.", "doubts": ["Some of these results are doubtful; see the notes after them."], "products_less_reactants": {"enthalpy_at_298_K_kJ_per_mol": {"ωB97M-V": 507.2, "PBE0-D3(BJ)": 489.1, "r²SCAN-D4": 476.7, "ωB97M(2)": 525.7}, "agreement": "The 4 values agree on its sign. They span 49 kJ/mol, or 10% of ωB97M-V's.", "its_parts_kJ_per_mol": {"ωB97M-V electronic energy": 519.3, "spin–orbit shift": -0.5, "PBE0-D3(BJ) zero-point energy": -13.9, "heating to 298 K": 2.3}, "PBE0-D3(BJ)_entropy_at_298_K_J_per_mol_K": 233, "ωB97M-V_Gibbs_energy_at_1_bar_kJ_per_mol": {"298 K": 438, "500 K": 389, "700 K": 341}, "D3(BJ)_dispersion's_part_of_PBE0's_value_kJ_per_mol": 30.0}, "the_broken_bond_in_PBE0-D3(BJ)": {"ligand": "dmamp", "binds": "by 2 of its 2 possible donor atoms", "distances_Å": {"Ru–O": 1.963, "Ru–N": 2.124}, "sum_of_those_bonds'_orders": 0.98, "ligand's_intrinsic_charge_e": -0.37, "ligand's_Bader_charge_e": -0.52, "electronic_energy_to_part_the_unrelaxed_fragments_kJ_per_mol": 551, "their_relaxation_afterwards_kJ_per_mol": {"the rest": -9, "the ligand": -40}}, "ceilings_on_the_rate": {"method": "A rough ceiling, as no path was searched: the equilibrium constant, times the rate at which the two products would rejoin if every collision of hard spheres 5 Å across did so, and at most kT/h. A barrier to rejoining, a change of spin or the need to line up makes the real rate lower, perhaps by powers of ten. It's the forward rate alone, in the high-pressure limit, so a small molecule at a reactor's pressure can be far slower, and a surface far faster. The rates aren't checked against measurements, and an error of 10 kJ/mol changes one 8-fold at 300 °C. The methods share their entropies, whose error can be tenfold too, and isn't in the spread.", "200 °C": {"log10_of_the_rate_per_s": {"ωB97M-V": -34.0, "PBE0-D3(BJ)": -32.0, "r²SCAN-D4": -30.7, "ωB97M(2)": -36.1}, "spread_across_methods_in_powers_of_ten": 5.4, "in_ωB97M-V": {"set_by": "the products' parting", "ΔH_kJ_per_mol": 506, "log10_of_the_prefactor_of_exp(−ΔH/RT)_per_s": 21.8}}, "300 °C": {"log10_of_the_rate_per_s": {"ωB97M-V": -24.2, "PBE0-D3(BJ)": -22.6, "r²SCAN-D4": -21.5, "ωB97M(2)": -25.9}, "spread_across_methods_in_powers_of_ten": 4.5, "in_ωB97M-V": {"set_by": "the products' parting", "ΔH_kJ_per_mol": 505, "log10_of_the_prefactor_of_exp(−ΔH/RT)_per_s": 21.8}}, "400 °C": {"log10_of_the_rate_per_s": {"ωB97M-V": -17.4, "PBE0-D3(BJ)": -16.0, "r²SCAN-D4": -15.0, "ωB97M(2)": -18.8}, "spread_across_methods_in_powers_of_ten": 3.8, "in_ωB97M-V": {"set_by": "the products' parting", "ΔH_kJ_per_mol": 504, "log10_of_the_prefactor_of_exp(−ΔH/RT)_per_s": 21.7}}}, "species": [{"species": "Ru(dmamp)2", "name": "bis(1-dimethylamino-2-methyl-2-propoxo)ruthenium", "formula": "C12H28N2O2Ru", "spin": "triplet", "⟨S²⟩_in_ωB97M-V": 2.006, "spins_tried": ["singlet", "triplet", "quintet"], "electronic_energies_of_other_low_spins_over_this_one_kJ_per_mol": {"broken-symmetry singlet (a mixture of spins, with ⟨S²⟩ = 0.56 in ωB97M-V)": {"ωB97M-V": 10.1, "PBE0-D3(BJ)": 12.1, "r²SCAN-D4": 5.1, "ωB97M(2)": 0.1}}, "starts_relaxed": {"by the learned potential": 74, "by DFT, until clearly higher": 7}, "in_PBE0-D3(BJ)": {"bonds_to_the_centre": [{"ligand": "dmamp", "count": 2, "binds": "by 2 of its 2 possible donor atoms", "distances_Å": {"Ru–O": 1.963, "Ru–N": 2.124}, "sum_of_those_bonds'_orders": 0.98, "ligand's_intrinsic_charge_e": -0.37}], "angles_degrees": {"N–Ru–N": [180], "N–Ru–O": [84, 96], "O–Ru–O": [180]}, "centre's_charge_e": {"intrinsic": 0.74, "Bader": 1.04}, "centre's_intrinsic_spin_population": 1.8, "dipole_moment_D": 0.01, "highest_filled_level_eV": -4.51, "orbital_gap_eV": 3.38, "zero_point_energy_kJ_per_mol": 1053.9, "entropy_at_298_K_J_per_mol_K": 610, "strongest_harmonic_infrared_bands_[cm⁻¹,km/mol]": [[655, 188], [964, 138], [3007, 219], [3020, 163], [3042, 145]], "atoms_Å": "Ru 0.000 0.000 0.000; O -1.533 1.052 -0.631; C -2.500 1.328 0.338; C -3.853 1.523 -0.341; C -2.130 2.612 1.083; C -2.610 0.103 1.261; N -1.288 -0.460 1.625; C -0.766 0.100 2.875; C -1.376 -1.916 1.783; H -4.115 0.632 -0.915; H -4.649 1.726 0.380; H -3.790 2.365 -1.031; H -2.205 3.455 0.394; H -1.095 2.570 1.426; H -2.784 2.804 1.937; H -3.197 0.306 2.166; H -3.128 -0.671 0.693; H 0.237 -0.292 3.040; H -1.410 -0.177 3.721; H -0.717 1.182 2.813; H -1.736 -2.359 0.856; H -2.058 -2.182 2.601; H -0.380 -2.304 1.991; O 1.532 -1.054 0.630; C 2.499 -1.330 -0.339; C 2.127 -2.615 -1.082; C 3.852 -1.525 0.338; C 2.609 -0.107 -1.264; N 1.287 0.457 -1.626; C 0.762 -0.105 -2.874; C 1.376 1.912 -1.789; H 2.204 -3.457 -0.393; H 1.093 -2.573 -1.424; H 2.781 -2.808 -1.937; H 4.115 -0.634 0.911; H 4.648 -1.729 -0.383; H 3.790 -2.367 1.029; H 3.128 0.668 -0.698; H 3.194 -0.312 -2.169; H -0.241 0.287 -3.038; H 1.404 0.168 -3.722; H 0.711 -1.188 -2.809; H 0.380 2.301 -1.996; H 2.057 2.176 -2.609; H 1.739 2.358 -0.864"}}, {"species": "Ru(dmamp)", "name": "(1-dimethylamino-2-methyl-2-propoxo)ruthenium", "formula": "C6H14NORu", "spin": "doublet", "⟨S²⟩_in_ωB97M-V": 0.77, "spins_tried": ["doublet", "quartet", "sextet"], "electronic_energies_of_other_low_spins_over_this_one_kJ_per_mol": {"quartet": {"ωB97M-V": 10.4, "PBE0-D3(BJ)": 5.9, "r²SCAN-D4": 12.5, "ωB97M(2)": 24.7}}, "starts_relaxed": {"by the learned potential": 78, "by DFT, until clearly higher": 3}, "in_PBE0-D3(BJ)": {"bonds_to_the_centre": [{"ligand": "dmamp", "count": 1, "binds": "by 2 of its 2 possible donor atoms", "distances_Å": {"Ru–O": 1.889, "Ru–N": 2.063}, "sum_of_those_bonds'_orders": 1.41, "ligand's_intrinsic_charge_e": -0.2}], "angles_degrees": {"N–Ru–O": [87]}, "centre's_charge_e": {"intrinsic": 0.2, "Bader": 0.41}, "centre's_intrinsic_spin_population": 0.94, "dipole_moment_D": 4.01, "highest_filled_level_eV": -3.96, "orbital_gap_eV": 2.83, "zero_point_energy_kJ_per_mol": 526.0, "entropy_at_298_K_J_per_mol_K": 432, "strongest_harmonic_infrared_bands_[cm⁻¹,km/mol]": [[668, 93], [2994, 158], [3018, 58], [3046, 63], [3126, 51]], "atoms_Å": "Ru 0.000 0.000 0.000; O -0.960 0.514 -1.544; C -0.304 1.442 -2.373; C -1.353 2.356 -2.994; C 0.435 0.697 -3.483; C 0.604 2.301 -1.488; N 1.331 1.511 -0.453; C 1.614 2.383 0.693; C 2.617 1.020 -0.966; H -2.047 1.756 -3.584; H -0.901 3.105 -3.650; H -1.921 2.864 -2.213; H 1.030 -0.116 -3.069; H -0.296 0.246 -4.156; H 1.078 1.360 -4.068; H -0.043 2.987 -0.941; H 1.322 2.894 -2.070; H 2.233 3.238 0.386; H 2.154 1.814 1.451; H 0.679 2.739 1.116; H 3.117 0.446 -0.187; H 2.460 0.376 -1.824; H 3.256 1.866 -1.255"}}, {"species": "dmamp", "name": "1-dimethylamino-2-methyl-2-propoxyl radical", "formula": "C6H14NO", "smiles": "CN(C)CC(C)(C)[O]", "spin": "doublet", "⟨S²⟩_in_ωB97M-V": 0.758}], "notes_on_the_results": {"doubts": ["In ωB97M-V the quartet of Ru(dmamp) is only 10 kJ/mol higher, which is too little to be sure of its spin."]}, "run_times": ["search over shapes, conformers and spins, with the learned potential OrbMol-v2, 3 runs (22 to 45 atoms): 70 to 774 s each on 4 vCPUs (AMD EPYC).", "PBE0-D3(BJ) relaxations and vibrations, in the DFT code (45 atoms): 9,935 s on 16 vCPUs (AMD EPYC).", "single points in four functionals, with PBE0's charges and bond orders, in the DFT code, 2 runs (45 atoms): 750 to 911 s each on 16 vCPUs (AMD EPYC).", "PBE0-D3(BJ) relaxations and vibrations, in the DFT code, 2 runs (22 to 23 atoms): 129 to 1,384 s each on 8 vCPUs (AMD EPYC).", "single points in four functionals, with PBE0's charges and bond orders, in the DFT code, 3 runs (22 to 23 atoms): 93 to 766 s each on 8 vCPUs (AMD EPYC).", "PBE0 single points without and with spin–orbit coupling, in the DFT code (45 atoms): 381 s on 16 vCPUs (AMD EPYC).", "PBE0 single points without and with spin–orbit coupling, in the DFT code, 2 runs (22 to 23 atoms): 184 to 206 s each on 8 vCPUs (AMD EPYC, Intel Xeon).", "PBE0-D3(BJ) single points of the two unrelaxed fragments, in the DFT code (23 atoms): 27 s on 16 vCPUs (AMD EPYC)."]}